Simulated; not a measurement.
{"formula": "K2ZrF6", "space_group": "Cmcm", "property": "electronic permittivity and Born charges", "method": {"name": "HSE06 perturbation theory, with the ions held, on the structure from r²SCAN", "program": "dft", "known_error": "In our tests of HSE06 on 19 crystals without moments, the electronic permittivity was typically 2% from the measured one, and at worst 35% too low."}, "notes": ["The indices and the reflectance, at normal incidence, hold well below the gap and above the vibrations, and the polarisability is by Clausius and Mossotti's relation. A single permittivity is a mean over directions, and the single index and the reflectance follow from the mean electronic permittivity. The principal indices are listed lowest first, and the birefringence is their spread.", "Tensors have x along a and y in the plane of a and b, and a Born tensor is that of the atom at its site's listed position, with a row for each direction of the field. An element's sites are numbered in the structure's order.", "The remaining notes are on the crystal's structure and ground state.", "A measured crystal that otherwise matches it is reported with a distortion to a lower symmetry, which the calculated one lacks.", "The gap of a halide in r²SCAN is typically 25 to 35% too narrow, by our tests."], "caution": "Some of these results are doubtful; see the notes after them.", "values": {"electronic_permittivity": 2.18, "refractive_index": 1.48, "principal_refractive_indices": [1.465, 1.483, 1.484], "birefringence": 0.018, "reflectance_below_the_gap": 0.037, "electronic_polarisability_Å3_per_formula_unit": 8.73, "electronic_permittivity_tensor": [[2.2, 0, 0], [0, 2.15, 0], [0, 0, 2.2]], "born_charges_e": [{"site": "K", "mean": 1.22, "tensor": [[1.25, 0, 0], [0, 1.23, -0.08], [0, -0.05, 1.18]]}, {"site": "Zr", "mean": 4.46, "tensor": [[4.5, 0, 0], [0, 4.08, 0], [0, 0, 4.81]]}, {"site": "F1", "mean": -1.17, "tensor": [[-0.63, 0, 0], [0, -1.05, -0.24], [0, -0.25, -1.83]]}, {"site": "F2", "mean": -1.13, "tensor": [[-1.17, -0.38, 0], [-0.37, -1.36, 0], [0, 0, -0.87]]}, {"site": "F3", "mean": -1.15, "tensor": [[-1.7, -0.36, 0], [-0.33, -0.87, 0], [0, 0, -0.88]]}]}, "measured": ["Measured on K2ZrF6 (monoclinic, C2/c): refractive index 1.465 (at 589 nm, single value listed for a biaxial crystal).", "Measured on K2ZrF6 (monoclinic, C2/c): refractive index 1.466 (at 589 nm).", "Measured on K2ZrF6 (monoclinic, C2/c): refractive index 1.455 (at 589 nm)."], "structure": {"cell": {"a": 6.569, "b": 11.459, "c": 6.872}, "sites": [["K", "8f", 0, 0.1553, -0.0001], ["Zr", "4c", 0, 0.5521, 0.25], ["F", "8f", 0, 0.3996, 0.0476], ["F", "8g", 0.1905, 0.6995, 0.25], ["F", "8g", 0.2071, 0.9917, 0.25]], "relaxed_in": "r²SCAN", "starting_structure": "a calculated one from the Materials Project"}, "ground_state": {"method": "r²SCAN", "program": "dft", "energy_above_hull_meV_per_atom": 0, "magnetic_order": "none"}, "notes_on_the_results": {"notes": ["The structure's stability wasn't tested in HSE06. In r²SCAN a vibration at Γ is imaginary, at 36i cm⁻¹."]}, "run_times": {"this_property": ["HSE06 single point (18 atoms, 3×3×3 k-mesh): 10 s on 16 vCPUs (AMD EPYC).", "HSE06 DFPT permittivity and Born charges with their ground state (18 atoms, 3×3×3 k-mesh, further k-points of its own for the field's response): 36 s on 16 vCPUs (AMD EPYC).", "Together these used 12 vCPU-minutes."]}}